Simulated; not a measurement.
{"step": "AlH3(N(CH3)3)* → AlH3* + N(CH3)3*", "covered_by": "hfac*, 2 in the cell, or 1.3 a nm²", "abbreviations": {"hfac": "hexafluoroacetylacetonate, C5HO2F6"}, "face": "Rh(111)", "about": "Part of a network of reactions for the thermal atomic layer deposition of Rh on itself. The slab was cut from the crystal at rev-vdW-DF2's lattice (a = 3.811 Å), and is 6.6 Å thick, with its lowest 50% of atoms held. In rev-vdW-DF2's tests of this slab with Cl, CO and an adatom, a finer k-mesh than the energies' moved an energy of adsorption by up to 0.01 eV (0.6%), a wider cell (where the site was the same) by 0.04 eV (2.1%), and more held layers by 0.06 eV (3.0%), where the percentages are of those energies' mean size. The clean slab has no moment in rev-vdW-DF2, but r²SCAN+rVV10 has a magnetic state that is 3 meV an atom lower, which isn't used.", "method": "Plane-wave PAW DFT in our DFT code. rev-vdW-DF2 made the structures and vibrations, from starts that learned potentials proposed, and r²SCAN+rVV10, optB88-vdW and RPBE are single points on those structures. optB88-vdW is close kin to rev-vdW-DF2, so their agreement shows little. RPBE has no dispersion, so it binds large fragments too weakly, to the slab and to each other. A star marks what is adsorbed. Energies are electronic, with no zero-point energy unless they say so. PET-MAD ran with D3 dispersion. The slab is Rh100, with its lowest 50 atoms held, in a cell of 1.57 nm² by 27.5 Å, with a dipole correction. Its k-mesh is 2×2 shifted for structures and 3×3 for energies, which are extrapolated from a Gaussian smearing of 0.2 eV. Each energy had a search for lower electronic states. rev-vdW-DF2's also tested for a magnet, and the other methods have spin only where it found one. In a bond or a structure the slab's atoms are marked (s) and the layer's (l), and z is from the slab's highest atom under the layer alone. Atoms count as bonded within 1.22 times the sum of their covalent radii plus 0.1 Å, and hollows of different stacking aren't told apart. Wavenumbers are with the slab held still, so by the reduced mass the stretch of a bond to one of its atoms is too low, by up to about half where that atom is much the lighter. The layer is held still too, so the stretch of a heavy atom's bond to one of its light atoms can be several times too low. The layer's copies are spectators, and whatever the equation names is added to them. Every structure has that same count, which stay whole on the slab but are arranged anew, and its energy is taken against the layer alone, as its own search arranged it, which needn't be the lowest way. What is added can squeeze the spectators into the rest of a small cell, which can cost more than on a wide face at this coverage. Only a metal atom that is added, bare or in a complex, may bond to spectators, and not if one of its ligands is their like. Any other bond to one counts as another species, and so as another step. Whether such a layer would form, or last at a process's temperature, isn't tested here. Each reactant and product is at its lowest found, in a cell of its own with the whole layer. But AlH3(N(CH3)3)* was sought by landing the free molecule, so a lower form may lie behind a barrier. A path may pass through such a form, and the values still count from the given one.", "the_layer_alone_in_rev-vdW-DF2": {"copies_by_their_bonds": {"C to 1 Rh (×3); O to 1 Rh; O to 2 Rh": 2}}, "search": "The learned potential PET-MAD began 36 scans and 80 guesses with the bonds half made, tried tops in 64 further arrangements of the spectators, and refined the lowest. DFT tried 4 of its lowest paths, and a lower one may exist. Moves between sites, of the spectators too, are taken to be faster than the step.", "known_errors": ["Against 15 barriers of small molecules on Ru, Rh, Ir and NiAl, derived from measurements (three are those of functionals that match molecular beams, one of them RPBE), the mean absolute error was 0.41 eV (46% of the mean size) in rev-vdW-DF2, 0.50 (55%) in r²SCAN+rVV10, 0.35 (39%) in optB88-vdW and 0.16 (18%) in RPBE. On average rev-vdW-DF2 put the 7 from the gas 0.56 eV (77%) too low, the 5 splittings on the surface 0.29 eV (31%) too low and the 3 recombinations 0.28 eV (22%) too high. In rev-vdW-DF2, 29 differences between them of over 0.2 eV (0.87 on average) were 58% off, and 86% had the right sign. So rev-vdW-DF2 missed our pass mark (0.2 eV and 25%, with differences under 50% off and 85% right in sign). RPBE met it. Trends between faces are barely tested. No measured case had a halogen, a precursor or a large ligand, or was on Mo or a silicide.", "In all 26 whole reactions that were checked against tabulated enthalpies (of metal halides, carbonyls and RuO₄), all four methods put the way from the gaseous precursor to the film too far uphill, by a mean 1.6 to 1.9 eV a molecule (47% to 57% of the mean size). Their spread doesn't show this error, and how it's shared among the steps is unknown.", "That check is of clean faces. Among spectators only two values were checked, water's binding among O on Ru and CO's barrier to burning among O on Rh (with 0.44 of a layer, against the measured 0.5), and the mean absolute error was 0.18 eV (20% of the mean size) in rev-vdW-DF2, 0.33 (37%) in r²SCAN+rVV10, 0.18 (21%) in optB88-vdW and 0.27 (30%) in RPBE. These are too few for a pass.", "A lower arrangement may exist. A fragment that is no step's reactant has seldom had such a start.", "Of 161 random states and tops on covered faces, a search twice as long from another seed found one lower by over 0.1 eV for 29 (18%), by 1.12 eV at most, and only a higher one for 25. It found one for 1 of the 2 that had none.", "In 14 random cases with no spin in the narrower cells, VASP's r²SCAN+rVV10 gave the saddles' heights over their two ends within 0.008 eV of this program's on average (1.0% of their mean size), and 0.04 eV at worst."], "outcome": "On the lowest proposed path DFT couldn't converge this step's saddle, so the barrier is only an estimate, which may be too high or too low. The top is no stationary point: DFT relaxed it with its reacting coordinates held where PET-MAD's path was highest, and with springs on any other bond within the adsorbate that was about to part. ", "top_above_the_free_molecule_eV": {"clean": {"rev-vdW-DF2": -2.53, "r²SCAN+rVV10": -3.04, "optB88-vdW": -2.38, "RPBE": -1.3}}, "entrance": "PET-MAD pressed the molecule through the layer onto the slab and lifted it off in several ways, and DFT relaxed only the highest point of the lowest one or two, with the height of its centre held and springs that keep its bonds from stretching far, which can raise it. A point whose layer then moved by over 0.8 Å is passed over, so the easiest way in may be lower. It lay 3.2 Å from the slab, and at -0.39 eV against the free molecule in rev-vdW-DF2. So no clear barrier over the gas was seen, but the potential may hide one further in.", "in_rev-vdW-DF2": {"apart": {"AlH3(N(CH3)3)*": "Al to 3 Rh; H to 1 Rh (×3)"}, "at_the_top": {"bonds_to_the_slab_Å": {"Al1–Rh(s)": [2.46, 2.5, 2.55], "H15–Rh(s)": [1.82, 1.85, 1.88], "H16–Rh(s)": [1.83, 1.86, 1.93], "H17–Rh(s)": [1.78, 1.86, 1.96]}, "own_bonds_Å": {"C2–N6": 1.46, "N6–C7": 1.46, "N6–C11": 1.46, "Al1–H15": 1.9, "Al1–H16": 1.9, "Al1–H17": 1.9}, "bader_charge_e": 0.69, "bader_charges_e": {"Al1": 1.43, "C2": 0.32, "N6": -0.95, "C7": 0.31, "C11": 0.32}, "work_function_eV": {"the_layer_alone": 5.93, "with_it": 5.34}, "wavenumbers_cm-1": "189i 79i 45 58 70 97 113 158 179 239 247 263 279 323 369 411 418 653 750 801 811 960 1009 1014 1021 1025 1064 1072 1123 1144 1240 1248 1258 1373 1382 1399 1406 1412 1420 1429 1440 1451 2830 2837 2847 2871 2893 2942 2991 2992 3024", "to_the_nearest_spectators_Å": ["Al1–F(l) 3.33", "Al1–F(l) 3.62"], "structure_Å": "Al1 0.00 0.00 1.76; C2 0.11 -2.34 4.32; H3 1.20 -2.33 4.24; H4 -0.25 -1.30 4.36; H5 -0.17 -2.83 5.27; N6 -0.47 -3.02 3.16; C7 0.03 -4.40 3.10; H8 1.12 -4.40 2.99; H9 -0.24 -4.97 4.01; H10 -0.41 -4.91 2.23; C11 -1.92 -3.00 3.19; H12 -2.29 -1.96 3.25; H13 -2.34 -3.57 4.05; H14 -2.32 -3.46 2.26; H15 1.36 0.86 0.75; H16 -1.42 0.85 0.82; H17 0.10 -1.63 0.80; Rh(s) -1.39 -0.75 -0.13; Rh(s) 1.44 -0.75 -0.14; Rh(s) 0.02 1.71 -0.13; Rh(s) 2.80 1.66 -0.15; Rh(s) -2.69 1.66 -0.21; Rh(s) 0.04 -3.09 -0.22; F(l) 2.97 -0.53 3.16; F(l) -2.14 2.62 3.04"}}, "notes": ["Some of the clean face's values are from a cell of another width."], "doubts": ["Some of these results are doubtful; see the notes after them."], "notes_on_the_results": {"doubts": ["On PET-MAD 18 of 56 starts of AlH3(N(CH3)3)* broke up, so it may split where it reaches the slab, as most of those starts put it in a ready hole in the layer. Its state is only the lowest that stayed whole."]}, "run_times": ["a search for a fragment's layers with the learned potential PET-MAD (184 atoms): 4,902 s on 16 vCPUs (AMD EPYC).", "anneals by molecular dynamics, and relaxations with a learned potential, and not DFT (128 atoms): 99 s on one shared H100.", "relaxations with a learned potential, and not DFT (128 atoms): 2 s on one shared H100.", "rev-vdW-DF2 relaxation of a slab in our DFT code, 4 runs (128 atoms): 282 to 428 s each on 16 vCPUs (AMD EPYC).", "rev-vdW-DF2 single point on a slab in our DFT code, with a search for lower electronic states, 2 runs (128 atoms): 351 to 1,895 s each on 16 vCPUs (AMD EPYC, Intel Xeon).", "a search for a fragment's poses with the learned potential PET-MAD (117 atoms): 1,973 s on 16 vCPUs (Intel Xeon).", "a search for a step's saddles with the learned potential PET-MAD, 2 runs (117 to 145 atoms): 5,793 to 5,937 s each on 16 vCPUs (AMD EPYC, Intel Xeon).", "a search for a fragment's poses among spectators with the learned potential PET-MAD (145 atoms): 2,061 s on 16 vCPUs (AMD EPYC).", "rev-vdW-DF2 search for a saddle and its ends in our DFT code, with the learned potential PET-MAD choosing the steps (145 atoms): 11,340 s on 16 vCPUs (Intel Xeon).", "r²SCAN+rVV10 single point on a slab in our DFT code, with a search for lower electronic states, 2 runs (128 to 145 atoms): 509 to 606 s each on 16 vCPUs (AMD EPYC).", "optB88-vdW single point on a slab in our DFT code, with a search for lower electronic states, 2 runs (128 to 145 atoms): 187 to 409 s each on 16 vCPUs (AMD EPYC, Intel Xeon).", "RPBE single point on a slab in our DFT code, with a search for lower electronic states, 2 runs (128 to 145 atoms): 172 to 195 s each on 16 vCPUs (AMD EPYC, Intel Xeon).", "a run of our DFT code that needed more memory (145 atoms): 1,009 s on 16 vCPUs (Intel Xeon).", "rev-vdW-DF2 single point on a slab in our DFT code, with a search for lower electronic states (145 atoms): 618 s on 32 vCPUs (AMD EPYC).", "rev-vdW-DF2 force constants of an adsorbate by finite differences in our DFT code, 3 runs (145 atoms): 1,716 to 3,806 s each on 16 vCPUs (Intel Xeon)."]}